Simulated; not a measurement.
{"formula": "Ba4PdZn", "space_group": "C2/c", "property": "magnetic ground state among collinear orders", "method": {"name": "r²SCAN", "program": "dft", "known_error": "On metals with no moment on V to Ni or in an f shell in our tests, it told rightly whether a magnet has a net moment or is an antiferromagnet in 4 of 7, gave moments to 7 of 18 that have no magnetic order, and made weak magnets' moments several times too large. Its competing phases and elements may have used any of our builds. Put on one zero, their energies agreed within 0.13 meV per atom in nine of ten, but about one magnetic run in fifty ended in another state."}, "notes": ["The moments are spins alone, and a site's is that within a sphere whose radius is about 0.4 of its atom's shortest bond.", "r²SCAN can give a metal moments that are too large, or that the real one lacks, and can choose the wrong order."], "caution": "Some of these results are doubtful; see the notes after them.", "structure": {"cell": {"a": 11.249, "b": 17.005, "c": 7.739, "beta": 133.36}, "sites": [["Ba", "8f", 0.1759, 0.1702, 0.1982], ["Ba", "8f", 0.1947, 0.4193, 0.1963], ["Pd", "4e", 0, 0.3026, 0.25], ["Zn", "4e", 0, -0.0017, 0.25]], "relaxed_in": "r²SCAN", "starting_structure": "a calculated one from the Alexandria database"}, "values": {"magnetic_order": "antiferromagnetic", "kind_of_order_is_decided_in_this_method": false, "net_moment_μB_per_formula_unit": 0.0, "site_moments_μB": {"Zn": [0.22, -0.22]}, "list_of_orders": [{"order": "the ground state's order (spins opposed in none of the Zn–Zn pairs at 3.86 Å, none at 8.20 Å and all at 9.37 Å)", "energy_meV_per_magnetic_atom": -6.1}, {"order": "parallel spins", "energy_meV_per_magnetic_atom": 0}, {"order": "spins opposed in none of the Zn–Zn pairs at 3.86 Å, all at 8.20 Å and half at 9.37 Å", "energy_meV_per_magnetic_atom": 15.3}, {"order": "parallel spins (0.2 μB on only half of the Zn)", "energy_meV_per_magnetic_atom": 17.2}]}, "ground_state": {"method": "r²SCAN", "program": "dft", "energy_above_hull_meV_per_atom": 74}, "notes_on_the_results": {"notes": ["A second start reached a lower form with another magnetic state, so the kind of order isn't decided.", "By their coarse meshes of k-points, the list's energies can be several meV off.", "Started from a learned potential's guess instead, DFT relaxes the crystal into another form, with space group P-1 and 43.70 Å³ per atom, which is 24 meV per atom lower, and which the energy above the hull doesn't count. That form is ferromagnetic, with moments of up to 0.20 μB within atomic spheres.", "Spins are parallel out to 9.05 Å, and opposed in all of the Zn–Zn pairs at 9.38 Å and in all at 9.49 Å. The spins form alternating (010) layers, 8.5 Å apart.", "This is the lowest state found from ten collinear starts. The list's distances and energies, per Zn, are from rougher runs with fewer k-points, on the structure relaxed from parallel spins. With the two compared states relaxed and with the full k-points, this state lies 12.1 meV per Zn below parallel spins. The list leaves out further states, from +22 up."]}}